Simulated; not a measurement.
{"formula": "Ba4Y2Cu5PdO14", "space_group": "Fmmm", "property": "relaxed structure and formation energy", "method": {"name": "r²SCAN", "program": "dft", "known_error": "On oxides and halides in our tests, it missed measured formation enthalpies by 0.07 eV per atom and volumes by 1% on average. Its competing phases and elements may have used any of our builds. Put on one zero, their energies agreed within 0.13 meV per atom in nine of ten, but about one magnetic run in fifty ended in another state."}, "notes": ["A learned potential took the relaxation's first steps, and DFT finished it. No distortion of lower symmetry was looked for, except any that an order of spins or orbitals brings, so the crystal may be unstable against one.", "The hull is built from a list of measured and predicted phases of these elements, in the same method. Most of those were relaxed by a learned potential and then loosely by DFT, which in a few left the potential's cell as it was.", "In our tests the cohesive energies of 22 transition metals missed by 0.4 eV per atom on average, and a compound carries its elements' errors in proportion.", "The states at the Fermi level are averaged over about 0.1 eV.", "A label such as Cu1 counts that element's sites, in the structure's order.", "The relaxed crystal is itself among the listed phases, one from the Materials Project.", "r²SCAN binds monovalent Cu in oxides too weakly against divalent Cu and the metal, by about 0.1 eV for each Cu atom in our test against measurement. So it makes Cu₂O unstable against CuO and Cu, though the real one is stable.", "Without a U, r²SCAN can turn an insulating oxide or halide with moments into a metal.", "r²SCAN can give a metal moments that are too large, or that the real one lacks, and can choose the wrong order."], "structure": {"cell": {"a": 7.633, "b": 7.781, "c": 23.441}, "sites": [["Ba", "16j", 0.25, 0.25, 0.0922], ["Y", "8f", 0.25, 0.25, 0.25], ["Cu", "4a", 0, 0, 0], ["Cu", "8i", 0, 0, 0.1788], ["Cu", "8i", 0, 0, 0.3219], ["Pd", "4b", 0, 0, 0.5], ["O", "8h", 0, 0.2398, 0], ["O", "8i", 0, 0, 0.0794], ["O", "8i", 0, 0, 0.4156], ["O", "16m", 0, 0.2489, 0.1891], ["O", "16n", 0.249, 0, 0.1896]], "relaxed_in": "r²SCAN", "before_relaxation": {"source": "a calculated one from the Alexandria database", "space_group": "Fmmm", "cell": {"a": 7.687, "b": 7.891, "c": 23.831}, "sites": [["Ba", "16j", 0.25, 0.25, 0.0918], ["Y", "8f", 0.25, 0.25, 0.25], ["Cu", "4a", 0, 0, 0], ["Cu", "8i", 0, 0, 0.1771], ["Cu", "8i", 0, 0, 0.3217], ["Pd", "4b", 0, 0, 0.5], ["O", "8h", 0, 0.241, 0], ["O", "8i", 0, 0, 0.0801], ["O", "8i", 0, 0, 0.4158], ["O", "16m", 0, 0.25, 0.1895], ["O", "16n", 0.2496, 0, 0.1904]]}}, "values": {"formation_energy_eV_per_atom": -2.04, "energy_above_hull_meV_per_atom": 20, "cohesive_energy_eV_per_atom": 5.11, "band_gap_eV": 0.0, "states_at_fermi_level_per_eV_per_atom": 0.25, "unenhanced_sommerfeld_coefficient_mJ_per_K2_per_mol_of_atoms": 0.59, "density_g_per_cm3": 6.56, "volume_Å3_per_atom": 13.39, "magnetic_order": "ferrimagnetic", "kind_of_order_is_decided_in_this_method": true, "net_moment_μB_per_formula_unit": 0.78, "dimensions_of_bonding": 3, "is_polar": false, "nearest_neighbours_Å": {"Cu–O": 1.86, "Pd–O": 1.98, "Y–O": 2.38, "Ba–O": 2.73}, "neighbours": {"Ba": "10 O at 2.73 to 3.00 Å", "Y": "8 O (4 at 2.38 and 4 at 2.41 Å) [YO₈ cube]", "Cu1": "4 O (2 at 1.86 and 2 at 1.87 Å) [CuO₄ square]", "Cu2": "5 O (2 at 1.92, 2 at 1.95 and 1 at 2.33 Å) [CuO₅ square pyramid]", "Cu3": "5 O (2 at 1.93, 2 at 1.97 and 1 at 2.20 Å) [CuO₅ square pyramid]", "Pd": "4 O (2 at 1.98 and 2 at 2.02 Å) [PdO₄ square]", "O1": "1 Cu at 1.87 Å, 1 Pd at 2.02 Å (Cu–O–Pd 180°) and 4 Ba at 2.88 Å", "O2": "2 Cu at 1.86 and 2.33 Å (180° apart) and 4 Ba at 2.74 Å", "O3": "1 Pd at 1.98 Å, 1 Cu at 2.20 Å (Pd–O–Cu 180°) and 4 Ba at 2.73 Å", "O4 and O5": "2 Cu at 1.92 to 1.97 Å (164 to 165° apart), 2 Y at 2.38 to 2.41 Å and 2 Ba at 2.97 to 3.00 Å"}, "shortest_distances_of_other_pairs_Å": {"Y–Cu": 3.2, "Cu–Cu": 3.35, "Ba–Cu": 3.39, "Ba–Pd": 3.48, "Ba–Y": 3.7, "Ba–Ba": 3.82, "Y–Y": 3.82, "Cu–Pd": 3.82}, "lowest_mixture_of_other_formulas": [{"formula": "Ba2YCu4O8", "space_group": "Cmmm", "share_of_atoms": 0.659, "formation_energy_eV_per_atom": -1.899, "structure_is_from": "the Materials Project"}, {"formula": "BaY2CuO5", "space_group": "Pnma", "share_of_atoms": 0.148, "formation_energy_eV_per_atom": -2.987, "structure_is_from": "the Materials Project"}, {"formula": "Ba4Pd3O9", "space_group": "P1", "share_of_atoms": 0.132, "formation_energy_eV_per_atom": -1.891, "structure_is_by_analogy": true}, {"formula": "BaPdO2", "space_group": "Pnma", "share_of_atoms": 0.044, "formation_energy_eV_per_atom": -1.825, "structure_is_from": "our own calculations"}, {"formula": "Ba2PdO3", "space_group": "Immm", "share_of_atoms": 0.017, "formation_energy_eV_per_atom": -2.196, "structure_is_from": "the Materials Project"}], "energy_above_that_mixture_meV_per_atom": 20}, "notes_on_the_results": {"notes": ["Through its 10 O, Ba shares faces with 4 Ba, 1 Y and 4 Cu, edges with 1 Ba, 2 Cu and 2 Pd, and corners with 6 Ba and 4 Y. Through its 8 O, Y shares faces with 2 Ba, edges with 4 Y and 8 Cu, and corners with 8 Ba. Through its 4 O, Cu1 shares edges with 8 Ba, and corners with 2 Cu (Cu–O–Cu 180°) and 2 Pd. Through its 5 O, Cu2 shares faces with 4 Ba, edges with 4 Y, and corners with 5 Cu (Cu–O–Cu 164 to 180°). Through its 5 O, Cu3 shares faces with 4 Ba, edges with 4 Y, and corners with 4 Cu (Cu–O–Cu 164 to 165°) and 1 Pd. Through its 4 O, Pd shares edges with 8 Ba, and corners with 4 Cu.", "The formation energy is relative to bcc Ba, hcp Y (ferromagnetic in r²SCAN, unlike the real metal; the moments lower that metal by about 40 meV per Y atom), fcc Cu, fcc Pd (ferromagnetic in r²SCAN, unlike the real metal; the moments lower that metal by about 10 meV per Pd atom) and O₂ molecules.", "Another structure of this formula, one from the Materials Project in space group Pmmm, lies 4 meV per atom below the crystal, which counts as a tie, and has nearly the same volume."]}, "run_times": {"relaxation_and_ground_state": ["The learned potential PET-MAD, first guess at the structure, which DFT may not use (26 atoms): 15 s on 4 vCPUs (AMD EPYC).", "r²SCAN single point (26 atoms, 25 k-points, spin-polarised): 8.0 min on 4 vCPUs (AMD EPYC).", "r²SCAN single point, 2 runs (52 atoms, spin-polarised, light settings): 73 s (32 k-points) and 1.9 min (36 k-points) on 16 vCPUs (AMD EPYC).", "r²SCAN relaxation (26 atoms, 135 k-points, spin-polarised, 7 steps): 47 s on 16 vCPUs (AMD EPYC).", "r²SCAN single point (26 atoms, 64 k-points, light settings): 25 s on 4 vCPUs (AMD EPYC).", "r²SCAN single point, 14 runs (spin-polarised): from 11 s (26 atoms, 64 k-points, light settings) to 52 s (52 atoms, 36 k-points, light settings) on 16 vCPUs (AMD EPYC), summing to 5.7 min.", "r²SCAN single point with band energies (26 atoms, 243 k-points, bands at 110 k-points, spin-polarised): 65 s on 16 vCPUs (AMD EPYC).", "Together these used 3.4 vCPU-hours."]}}